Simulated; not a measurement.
{"formula": "Ca6Pt2O", "space_group": "P2_1/c", "property": "plasma frequency and Fermi velocity", "method": {"name": "r²SCAN", "program": "The DFT code and BoltzTraP2 26.3.1", "known_error": "In our tests on 28 metals, its plasma frequencies missed the measured ones by 13% in the median and were mostly too high, most of all in the magnets Fe and FeSn, at 1.7 and 2.6 times the measured."}, "notes": ["BoltzTraP2 interpolated the bands from 2538 irreducible k-points. The sums over the Fermi surface are at 300 K, without spin–orbit coupling. The plasma frequency is Drude's, unscreened. All electrons are taken to have one mean free path λ, which isn't calculated. Correlations that make electrons heavier are left out."], "structure": {"cell": {"a": 6.558, "b": 7.489, "c": 11.244, "beta": 124.36}, "sites": [["Ca", "4e", 0.1231, 0.0364, 0.241], ["Ca", "4e", 0.2133, 0.6986, 0.06], ["Ca", "4e", 0.3646, 0.1578, 0.0577], ["Pt", "4e", 0.2875, 0.108, 0.751], ["O", "2a", 0, 0, 0]], "relaxed_in": "r²SCAN", "starting_structure": "a calculated one from the Alexandria database"}, "values": {"plasma_frequency_eV": 2.05, "rms_fermi_velocity_1e5_m_per_s": 3.43, "resistivity_times_mean_free_path_1e-16_ohm_m2": 43.0, "lowest_plasma_frequency_eV": 1.88, "highest_plasma_frequency_eV": 2.36, "resistivity_times_mean_free_path_along_best_axis_1e-16_ohm_m2": 33.1, "resistivity_times_mean_free_path_along_worst_axis_1e-16_ohm_m2": 52.0}, "ground_state": {"method": "r²SCAN", "program": "dft", "energy_above_hull_meV_per_atom": 62, "magnetic_order": "none"}, "notes_on_the_results": {"notes": ["The plasma frequency is 2.36 eV at 12° from the normal to the ab plane and 1.88 across that direction, with a root mean square of 2.05. On their own k-mesh, these sums have 0.35 states per eV and atom at the Fermi level.", "The resistivity times λ is 33.1 × 10⁻¹⁶ Ω m² at 12° from the normal to the ab plane, 49.2 at 12° from a and 52.0 along b, with a harmonic mean of 43.0."]}, "run_times": {"this_property": ["r²SCAN single point with band energies, 11 runs (18 atoms, 120 k-points): from 36 s (bands at 320 k-points) to 3.8 min (bands at 846 k-points) on 16 vCPUs, summing to 18 min.", "BoltzTraP2, band interpolation and Boltzmann transport, 5 runs (18 atoms, 7 bands): from 3 s (55 irreducible k-points) to 45 s (2,538 irreducible k-points) on 4 vCPUs (AMD EPYC), summing to 62 s.", "Together these used 4.7 vCPU-hours."]}}